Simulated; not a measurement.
{"formula": "Dy2Pd2In", "space_group": "P4/mbm", "property": "surface energy and work function", "of": {"face": "(2 0 1)", "termination": "Pd, with Dy at 0.28 Å beneath it as cut"}, "method": {"name": "r²SCAN on a slab", "program": "our DFT code", "known_error": "In our r²SCAN tests, work functions were 0.2 eV too low on average and up to 0.7 (37 faces of 16 crystals), and five elements' mean surface energies within 21% of measurement; compounds' are untested."}, "notes": ["The surface stress is rough: in our test on one face of a metal, it went from 0.8 to 1.9 N/m with the mesh and the thickness.", "The slab is bare and stoichiometric. A learned potential (PET-OMat) chose its cut and starting positions, from which r²SCAN relaxed it. A reconstruction may have been missed, and no other thickness was tried.", "The remaining notes are on the crystal's structure and ground state.", "Dy is calculated as trivalent, with its 4f electrons held in the core, so their moment and levels are left out. Its PAW file is pslibrary's, regenerated with an added f projector that was set by agreement with VASP."], "caution": "The crystal's structure or ground state is in some doubt; see the notes after the results.", "structure": {"cell": {"a": 7.695, "c": 3.665}, "sites": [["Dy", "4g", 0.1741, 0.6741, 0], ["Pd", "4h", 0.3724, 0.8724, 0.5], ["In", "2b", 0, 0, 0.5]], "relaxed_in": "r²SCAN", "starting_structure": "a calculated one from the Materials Project", "slab": {"atoms": 40, "thickness_A": 10.6, "surface_cell": {"a": 7.7, "b": 10.63, "gamma": 90.0}}}, "values": {"surface_energy_J_per_m2": 1.14, "work_function_eV": 3.59, "tensile_surface_stress_averaged_over_directions_N_per_m": 0.9, "outer_atoms_move_out_from_slab_middle_A": {"Pd": -0.19}}, "ground_state": {"method": "r²SCAN", "program": "our DFT code", "energy_above_hull_meV_per_atom": 0, "magnetic_order_without_4f_moments": "none"}, "notes_on_the_results": {"notes": ["The cut breaks 14.7 Dy–Pd (2.83 to 2.98 Å), 9.8 Dy–In (3.38 Å), 4.9 Dy–Dy (3.67 Å), 4.9 Pd–In (3.03 Å) and 2.4 In–In (3.67 Å) bonds per nm², for the two new faces together.", "The remaining notes are on the crystal's structure and ground state.", "Learned potentials relaxed some other structures of this formula and put them higher, and DFT didn't calculate them, so one may still be lower."]}, "run_times": {"this_property": ["The learned potential PET-OMat, first guess at the structure, which DFT may not use (10 atoms): 9 s on 4 vCPUs (AMD EPYC).", "The learned potential PET-OMat, screening and relaxations of candidate slabs, 3 runs (at most 112 atoms): from 49 s (1 face) to 3.4 min (10 faces) on 16 vCPUs (AMD EPYC), summing to 5.2 min.", "Our DFT code, r²SCAN relaxation in a fixed cell, 6 runs (cell with vacuum): from 44 s (20 atoms, 50 k-points, 5 steps) to 5.0 min (60 atoms, 20 k-points, 5 steps) on 16 vCPUs (AMD EPYC), summing to 11 min.", "Our DFT code, r²SCAN single point, 11 runs: from 17 s (10 atoms, 1,080 k-points) to 3.3 min (60 atoms, 45 k-points, cell with vacuum) on 16 vCPUs (AMD EPYC), summing to 12 min.", "Together these used 7.3 vCPU-hours.", "These runs were for 6 cuts of its faces together."]}}